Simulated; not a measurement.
{"formula": "SrLaAuO3", "space_group": "Cmcm", "property": "relaxed structure and formation energy", "method": {"name": "r²SCAN", "program": "dft", "known_error": "On oxides and halides in our tests, it missed measured formation enthalpies by 0.07 eV per atom and volumes by 1% on average. Its competing phases and elements may have used any of our builds. Put on one zero, their energies agreed within 0.13 meV per atom in nine of ten, but about one magnetic run in fifty ended in another state."}, "notes": ["A learned potential took the relaxation's first steps, and DFT finished it. No distortion of lower symmetry was looked for, except any that an order of spins or orbitals brings, so the crystal may be unstable against one.", "The values with spin–orbit coupling rest on a further run, with no atom moved. All the others leave it out.", "The hull is built from a list of measured and predicted phases of these elements, in the same method. Most of those were relaxed by a learned potential and then loosely by DFT, which in a few left the potential's cell as it was.", "In our tests the cohesive energies of 22 transition metals missed by 0.4 eV per atom on average, and a compound carries its elements' errors in proportion.", "A label such as O1 counts that element's sites, in the structure's order.", "The formation energy is relative to fcc Sr (ferromagnetic in r²SCAN, unlike the real metal; the moments lower that metal by about 8 meV per Sr atom), double hcp La, fcc Au and O₂ molecules.", "Our list of phases has no other structure of this formula, so none was compared.", "In our tests on compounds of Rh, Ir, Pd, Pt or Au with oxygen or a halogen, the gap in r²SCAN was typically 30 to 50% narrower than HSE06's, which may itself be too wide.", "With spin–orbit coupling a gap in r²SCAN is usually too narrow, so it needn't be nearer the real one than the gap without."], "caution": "Some of these results are doubtful; see the notes after them.", "values": {"formation_energy_eV_per_atom": -2.521, "energy_above_hull_meV_per_atom": 95, "cohesive_energy_eV_per_atom": 5.47, "band_gap_eV": 2.53, "gap_is_direct": false, "least_direct_gap_eV": 2.66, "density_g_per_cm3": 6.84, "volume_Å3_per_atom": 19.07, "magnetic_order": "none", "formation_energy_with_spin_orbit_eV_per_atom": -2.52, "band_gap_with_spin_orbit_eV": 2.4, "least_direct_gap_with_spin_orbit_eV": 2.54, "dimensions_of_bonding": 3, "is_polar": false, "nearest_neighbours_Å": {"Au–O": 2.0, "La–O": 2.39, "Sr–O": 2.42}, "neighbours": {"Sr": "4 O (2 at 2.42 and 2 at 2.49 Å) [SrO₄, all to one side, with angles of 79, 110 and 141°]", "La": "6 O (2 at 2.39 and 4 at 2.52 Å) and 4 Au at 3.36 Å [LaO₆ octahedron, angles 77 to 103°]", "Au": "2 O at 2.00 Å (175° apart), 2 Sr at 3.30 Å and 4 La at 3.36 Å", "O1": "2 La at 2.39 Å and 2 Sr at 2.42 Å", "O2": "1 Au at 2.00 Å, 1 Sr at 2.49 Å and 2 La at 2.52 Å"}, "shortest_distances_of_other_pairs_Å": {"Sr–La": 3.79, "Sr–Sr": 3.96, "La–La": 3.96, "Au–Au": 3.96}, "lowest_mixture_of_other_formulas": [{"formula": "La2O3", "space_group": "P-3m1", "share_of_atoms": 0.417, "formation_energy_eV_per_atom": -3.683, "structure_is_from": "the Materials Project"}, {"formula": "Sr5Au2O8", "space_group": "I4/mmm", "share_of_atoms": 0.417, "formation_energy_eV_per_atom": -2.2, "structure_is_from": "the Materials Project"}, {"formula": "Au", "share_of_atoms": 0.111}, {"formula": "SrO", "space_group": "Fm-3m", "share_of_atoms": 0.056, "formation_energy_eV_per_atom": -2.976, "structure_is_from": "the Materials Project"}], "energy_above_that_mixture_meV_per_atom": 95}, "structure": {"cell": {"a": 3.955, "b": 13.346, "c": 8.672}, "sites": [["Sr", "4c", 0, 0.3208, 0.25], ["La", "4a", 0, 0, 0], ["Au", "4c", 0, 0.623, 0.25], ["O", "4c", 0, 0.9254, 0.25], ["O", "8f", 0, 0.3834, 0.52]], "relaxed_in": "r²SCAN", "before_relaxation": {"source": "a calculated one from the Open Quantum Materials Database", "space_group": "Cmcm", "cell": {"a": 3.926, "b": 13.22, "c": 8.702}, "sites": [["Sr", "4c", 0, 0.3199, 0.25], ["La", "4a", 0, 0, 0], ["Au", "4c", 0, 0.6242, 0.25], ["O", "4c", 0, 0.9273, 0.25], ["O", "8f", 0, 0.3823, 0.5187]]}}, "notes_on_the_results": {"notes": ["In a separate calculation of its elastic constants at 0 K, a strain lowered the structure's energy, so it came out mechanically unstable. These values are for it undistorted.", "Through its 4 O, Sr shares edges with 4 La, and corners with 2 Sr (Sr–O–Sr 110°). Through its 6 O, La shares edges with 4 Sr and 2 La, and corners with 2 La (La–O–La 131°). That count leaves out Au.", "No moments survive from a start with parallel spins.", "The band gap is indirect, from Γ to the zone-boundary point k = (0.5, 0.5, 0). The least direct gap lies at the zone-boundary point k = (0.5, 0.5, 0). Here k is in the reciprocal axes of the conventional cell."]}, "run_times": {"relaxation_and_ground_state": ["The learned potential PET-MAD, first guess at the structure, which DFT may not use (12 atoms): 12 s on 4 vCPUs (AMD EPYC).", "r²SCAN single point, 3 runs (12 atoms): from 8 s (45 k-points) to 23 s (240 k-points) on 4 vCPUs (AMD EPYC), summing to 48 s.", "r²SCAN relaxation (12 atoms, 48 k-points, 6 steps): 19 s on 4 vCPUs (AMD EPYC).", "r²SCAN single point with band energies (12 atoms, 48 k-points, bands at 87 k-points): 11 s on 16 vCPUs (AMD EPYC).", "r²SCAN single point with band energies, 2 runs (12 atoms, 48 k-points): 12 s (bands at 11 k-points) and 14 s (bands at 28 k-points) on 4 vCPUs (AMD EPYC).", "r²SCAN+SOC single point with band energies, 2 runs (12 atoms, 45 k-points): 12 s (bands at 13 k-points) and 23 s (with a search for the band edges over many further k-points) on 16 vCPUs (AMD EPYC).", "Together these used 19 vCPU-minutes."]}}